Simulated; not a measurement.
{"formula": "GaAl3Sb4", "space_group": "P-43m", "property": "lattice thermal conductivity", "of": {"temperature_K": 600}, "method": {"name": "the phonons' Boltzmann equation with three-phonon, four-phonon and isotope scattering, and wave-like tunnelling between branches, on forces from r²SCAN+rVV10", "program": "The DFT code, phono3py 4.13 and FourPhonon 1.3, with our own scripts for the force constants", "known_error": "In our test of r²SCAN near 300 K on 44 crystals that are bonded in three dimensions, it lay typically 13% above single crystals' measured values and 50% above polycrystals', and one in ten was off by a factor of 2."}, "notes": ["The conductivity is the ordered model's. Scattering by disorder is left out, so the disordered alloy's may be several times lower, above all where it mixes unlike masses.", "The conductivity is a mean over directions, for the perfect lattice as it is at 0 K, whether or not that survives to this temperature.", "The force constants were fitted to the forces in 78 randomly displaced supercells, with Born charges found by perturbation theory with r²SCAN.", "The strongest bonds set the cubic forces' share, which says little of a loosely held atom.", "The carriers' medians are weighted by the heat that each mode carries, and that of the free path needn't be the product of the other two. These medians follow whichever modes still carry the heat, so more scattering can raise them.", "Branches are counted from the lowest at each wavevector.", "The phonons' mesh has 1,331 wavevectors, and a listed mode's share of the heat is that of all its equivalent wavevectors together. The modes nearest Γ also stand for the longer waves that the mesh misses, so their shares, and those of the lowest frequencies, depend on the mesh. The four-phonon rates are sampled at random, so the lifetime and share of a mode that is scattered mostly that way can be far off.", "Tunnelling between branches is in the conductivity, and is left out of the shares of the heat and of the medians. Tunnelling isn't calculated again for any figure in grains, with one isotope or without four-phonon scattering.", "The grains' walls are taken to scatter every phonon.", "Wavevectors q are in the reciprocal axes of the conventional cell.", "The values leave out spin–orbit coupling.", "The remaining notes are on the crystal's structure and ground state.", "Without spin–orbit coupling, a narrow gap in r²SCAN+rVV10 of a compound of Sb, Te, Hg or Tl can be too wide as well as too narrow.", "With spin–orbit coupling a gap in r²SCAN+rVV10 is usually too narrow, so it needn't be nearer the real one than the gap without."], "values": {"conductivity_W_per_m_K": 17, "isotopically_pure_conductivity_W_per_m_K": 18, "conductivity_in_100_nm_grains_W_per_m_K": 6.3, "lattice_thermal_diffusivity_mm2_per_s": 12, "isochoric_heat_capacity_MJ_per_m3_K": 1.4, "heat_carriers": {"median_free_path_nm": 330, "median_speed_km_per_s": 2.5, "median_lifetime_ps": 140, "percent_of_heat_capacity_that_carries_half_the_heat": 0.84}, "frequency_below_which_heat_is_carried_cm-1": {"50%": 39, "90%": 87}, "percent_of_heat_by_frequency_cm-1": {"0 to 40": 52, "40 to 60": 26, "60 to 80": 9, "80 to 100": 7, "100 to 120": 3, "over 120": 3}, "percent_of_heat_by_branch": {"1": 26, "2": 29, "3": 24, "4": 1, "5": 2, "6": 3, "7 to 24": 14}, "modes_that_carry_the_most_heat": [{"branch": 3, "at": "q = (1/11, 1/11, 0)", "equivalent_wavevectors": 12, "frequency_cm-1": 33, "speed_km_per_s": 4.5, "lifetime_ps": 280, "percent_of_heat": 8.5}, {"branch": 3, "at": "q = (1/11, 0, 0)", "equivalent_wavevectors": 6, "frequency_cm-1": 22, "speed_km_per_s": 4.3, "lifetime_ps": 380, "percent_of_heat": 6.1}, {"branch": 2, "at": "q = (2/11, 1/11, 0)", "equivalent_wavevectors": 24, "frequency_cm-1": 32, "speed_km_per_s": 2.6, "lifetime_ps": 210, "percent_of_heat": 3.5}, {"branch": 1, "at": "q = (2/11, 1/11, 0)", "equivalent_wavevectors": 24, "frequency_cm-1": 26, "speed_km_per_s": 2.6, "lifetime_ps": 220, "percent_of_heat": 3.4}, {"branch": 2, "at": "q = (1/11, 1/11, 0)", "equivalent_wavevectors": 12, "frequency_cm-1": 21, "speed_km_per_s": 2.9, "lifetime_ps": 220, "percent_of_heat": 2.7}, {"branch": 1, "at": "q = (2/11, 1/11, 1/11)", "equivalent_wavevectors": 24, "frequency_cm-1": 28, "speed_km_per_s": 2.5, "lifetime_ps": 200, "percent_of_heat": 2.7}, {"branch": 2, "at": "q = (2/11, 2/11, 1/11)", "equivalent_wavevectors": 24, "frequency_cm-1": 36, "speed_km_per_s": 2.6, "lifetime_ps": 190, "percent_of_heat": 2.7}, {"branch": 3, "at": "q = (1/11, 1/11, 1/11)", "equivalent_wavevectors": 8, "frequency_cm-1": 42, "speed_km_per_s": 4.7, "lifetime_ps": 130, "percent_of_heat": 2.6}], "heat_capacity_weighted_anharmonic_linewidth_percent_of_frequency": 0.97, "cubic_forces_at_classical_thermal_displacements_percent_of_harmonic": 24, "four_phonon_percent_of_heat_carrying_phonons_scattering": 28, "tunnelling_percent_of_conductivity": 1}, "structure": {"cell": {"a": 6.146}, "sites": [["Ga", "1a", 0, 0, 0], ["Al", "3c", 0, 0.5, 0.5], ["Sb", "4e", 0.2494, 0.2494, 0.2494]], "relaxed_in": "r²SCAN+rVV10", "starting_structure": "an ordered model of a disordered alloy, made by putting other elements into a structure from the Materials Project or the Crystallography Open Database and relaxing it with the learned potential PET-OMat"}, "ground_state": {"method": "r²SCAN+rVV10", "program": "dft", "energy_above_hull_meV_per_atom": 2, "magnetic_order": "none"}, "notes_on_the_results": {"notes": ["The conductivity would be 53% higher without four-phonon scattering, and 1% higher in the relaxation-time approximation.", "Our own correction for the longest sound waves, which phono3py's mesh samples poorly, gives 11% of the conductivity.", "A separate calculation of its harmonic spectrum, by frozen waves, found no imaginary mode at its own wavevectors."]}, "run_times": {"this_property": ["Drawing of randomly displaced supercells: 1 s on 4 vCPUs (AMD EPYC).", "r²SCAN+rVV10 single point, 70 runs: from 5 s (24 atoms, 12 k-points) to 19 s (40 atoms, 18 k-points) on 16 vCPUs (AMD EPYC), summing to 10 min.", "r²SCAN+rVV10 single point, 12 runs (24 atoms): from 9 s (2×2×2 k-mesh) to 16 s (9 k-points) on 4 vCPUs, summing to 2.6 min.", "r²SCAN DFPT permittivity and Born charges with their ground state (8 atoms, 5×5×5 k-mesh, 7×7×7 k-mesh for the density and further k-points of its own for the field's response): 25 s on 16 vCPUs (AMD EPYC).", "phono3py and FourPhonon, phonon Boltzmann transport with three-phonon scattering and randomly sampled four-phonon processes, after a fit of force constants to given forces (8 atoms, 1,331 three-phonon q-points): 58 s on 16 vCPUs (Intel Xeon).", "Together these used 3.2 vCPU-hours."]}}